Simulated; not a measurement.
{"material": "amorphous Al₄₆La₃₀Hf₂₄ oxynitride with 30% N", "family": "amorphous high-κ oxides", "design": {"base": "Al", "second": "Hf", "second_percent": 24, "third": "La", "third_percent": 30, "fourth": null, "fourth_percent": 0, "nitrogen": 30}, "nominal_atomic_percent": {"Al": 19.1, "Hf": 9.96, "La": 12.45, "N": 17.55, "O": 40.94}, "method": "One cell of this glass, which learned potentials quenched from the melt and DFT then relaxed. One cell's values scatter about the glass's. Springs kept the hot anions from pairing. So fast a quench leaves more disorder than a real glass has, and the composition may really crystallise or unmix. VASP then calculated the cells in r²SCAN+rVV10 at one k-point, without spin. A cell counts as relaxed if no force is over 0.15 eV/Å. A learned potential proposes how the ions follow a strain or a field, and directions in which it slides are pinned. That can leave one cell's modulus a fifth too high. The moduli are Voigt's averages, an upper bound. Neighbours are counted within 1.32 times the cation's usual distance to its three nearest anions, and their means are over the cations. The mean bond length averages each kind of bond's median. The formation energy is from the elements' crystals and molecules, whose runs had their own cutoff and k-meshes, with no correction. The electrons' responses are plain r²SCAN's. The spectrum is of independent electrons on a finer mesh, with the empty bands raised by HSE06's shift. Tauc's line is fitted where α is 30,000 to 200,000 per cm, and no gap is given where it ends well below the cells' lowest transitions. The index is at 633 nm, from ε∞ in a finite field, with that spectrum's dispersion.", "check_against_measurements": {"summary": "Against measurements on dense films and bulk glasses of oxides and oxynitrides, this method's mean error, and its root-mean-square error in a change, were: density 1% low and 5% (45 cases); Young's modulus 18% low and 21% (29 cases); index 1% high and 3% (34 cases); dielectric constant κ 3% low and 37% (76 cases); Tauc gap 13% low and 23% (31 cases, and 1 with no value). Over amorphous materials of all sorts, they were 1% high and 2% for 50 bond lengths, and 1% high and 13% for 53 coordination numbers. No formation energy or thermal conductivity was compared.", "properties": {"density": {"bar": "met", "least_change_taken_as_resolved": "12%"}, "Young's modulus": {"bar": "missed, with an error in a change of 21% (23% among films), against a bar of 11% and 64% for predicting no change", "least_change_taken_as_resolved": "26%"}, "refractive index": {"bar": "missed, with an error in a change of 4.1% among films, against a bar of 3.5% and 19% for predicting no change", "least_change_taken_as_resolved": "7%"}, "dielectric constant κ": {"bar": "missed, with an error in a change of 37% (45% among films), against a bar of 15% and 90% for predicting no change", "least_change_taken_as_resolved": "57%"}, "Tauc gap": {"bar": "missed, with an error in a change of 23%, against a bar of 9% and 39% for predicting no change", "least_change_taken_as_resolved": "26%"}, "mean bond length": {"bar": "missed, with an error in a change of 2.7% among films, against a bar of 2% and 22% for predicting no change", "least_change_taken_as_resolved": "4%"}, "mean coordination number": {"bar": "missed, with an error in a change of 13% (15% among films), against a bar of 10% and 69% for predicting no change", "least_change_taken_as_resolved": "17%"}}}, "known_limit": "In the comparison with measurements, five of nine films with much La or Zr had a calculated κ of 1.6 to 1.8 times the measured one, though two of LaLuO₃ had a third too little. So a rise in κ that comes from adding either may not be real.", "atoms_in_the_cell": {"Al": 19, "Hf": 10, "La": 13, "N": 18, "O": 41}, "density_g_per_cm3": 5.773, "youngs_modulus_gpa": 111.955, "mean_coordination": 5.071, "mean_bond_length_angstrom": 2.146, "formation_energy_ev_per_atom": -2.87, "static_dielectric_constant": 15.802, "refractive_index": 2.054, "tauc_gap_ev": 3.97, "bulk_modulus_gpa": 89.065, "shear_modulus_gpa": 43.377, "electronic_dielectric_constant": 4.058, "hse06_gap_between_levels_at_gamma_ev": 3.86, "failures": [], "structure_from_the_learned_potential": {"cubic_cell_side_angstrom": 11.284, "positions_angstrom": {"Al": [[1.411, 6.3, 11.19], [9.667, 4.053, 4.213], [10.181, 4.833, 0.971], [5.897, 1.938, 7.039], [4.194, 10.821, 1.892], [5.573, 0.742, 4.15], [10.691, 2.321, 1.753], [7.052, 4.01, 8.054], [3.342, 8.058, 6.354], [10.066, 7.538, 0.058], [7.921, 1.833, 2.866], [4.86, 2.441, 1.566], [0.011, 2.496, 9.895], [7.575, 10.282, 4.666], [9.479, 9.456, 6.922], [0.003, 10.575, 1.811], [0.144, 7.306, 5.93], [8.018, 9.512, 9.802], [1.518, 0.71, 0.344]], "Hf": [[1.989, 6.176, 7.822], [2.032, 8.787, 3.78], [7.723, 6.743, 5.828], [0.964, 3.473, 6.498], [11.029, 10.625, 9.281], [4.323, 5.948, 0.949], [1.596, 10.557, 6.859], [2.102, 9.005, 0.188], [6.041, 10.011, 6.984], [9.815, 7.724, 3.488]], "La": [[9.891, 5.341, 8.25], [5.036, 7.376, 8.893], [2.143, 1.473, 4.021], [4.915, 10.969, 10.157], [8.016, 2.2, 10.945], [7.924, 10.221, 1.463], [3.633, 3.617, 9.716], [1.382, 5.262, 2.983], [5.473, 8.114, 3.663], [6.812, 4.705, 2.869], [9.576, 1.385, 6.746], [7.441, 6.071, 10.924], [4.305, 4.58, 5.81]], "N": [[8.059, 10.524, 6.38], [10.662, 3.919, 2.665], [4.255, 4.182, 1.95], [0.713, 1.054, 2.023], [8.453, 8.37, 11.157], [7.603, 5.614, 7.444], [3.862, 6.504, 7.142], [7.294, 0.343, 3.531], [0.445, 7.397, 4.078], [4.306, 1.097, 2.823], [10.925, 10.611, 7.024], [2.581, 7.068, 1.108], [5.04, 5.525, 10.402], [0.321, 10.552, 11.258], [10.473, 3.2, 5.594], [9.613, 7.8, 6.087], [0.413, 5.619, 6.691], [1.552, 8.222, 6.792]], "O": [[1.954, 10.477, 4.77], [8.16, 3.142, 3.963], [6.341, 8.103, 6.325], [7.841, 8.689, 3.84], [6.089, 5.92, 4.715], [1.61, 2.052, 10.492], [6.019, 6.715, 1.705], [6.487, 9.295, 8.92], [4.797, 1.983, 11.098], [10.377, 3.034, 0.051], [5.509, 0.507, 7.925], [6.663, 2.481, 1.757], [10.238, 1.159, 9.302], [5.28, 1.991, 5.401], [9.164, 1.362, 1.709], [5.635, 10.333, 1.031], [2.217, 3.787, 4.797], [4.032, 9.487, 7.1], [7.872, 3.997, 9.594], [7.564, 2.473, 7.289], [3.771, 9.403, 2.797], [7.691, 11.127, 10.518], [8.91, 5.808, 4.208], [11.261, 3.423, 8.426], [3.439, 7.569, 4.641], [1.598, 1.42, 6.398], [8.353, 4.602, 1.069], [9.888, 5.915, 10.563], [10.068, 6.792, 1.714], [0.689, 5.021, 0.759], [5.334, 3.476, 7.845], [2.666, 4.174, 7.567], [3.702, 8.813, 10.259], [1.696, 10.672, 8.858], [10.012, 9.651, 2.617], [9.43, 9.37, 8.757], [3.002, 10.997, 0.531], [2.104, 5.687, 9.734], [5.664, 10.364, 4.949], [0.487, 7.811, 10.783], [1.305, 9.413, 2.063]]}}, "structure_relaxed_by_dft": {"cubic_cell_side_angstrom": 11.297, "positions_angstrom": {"Al": [[1.503, 6.247, 0.095], [9.656, 4.184, 4.299], [10.21, 4.844, 1.034], [5.823, 1.889, 7.047], [4.209, 10.762, 1.94], [5.601, 0.731, 4.172], [10.77, 2.334, 1.802], [7.051, 3.972, 8.043], [3.09, 8.031, 6.491], [10.155, 7.498, 0.007], [8.011, 1.789, 2.862], [5.004, 2.301, 1.506], [0.171, 2.706, 9.989], [7.451, 10.166, 4.671], [9.41, 9.533, 6.919], [0.01, 10.568, 1.753], [0.123, 7.474, 5.956], [8.099, 9.516, 9.779], [1.581, 0.665, 0.305]], "Hf": [[1.981, 5.625, 8.269], [1.964, 8.906, 3.986], [7.659, 6.744, 5.78], [0.88, 3.547, 6.466], [11.053, 10.88, 9.207], [4.318, 5.818, 0.774], [1.322, 10.855, 6.575], [2.174, 8.918, 0.378], [5.943, 9.966, 6.982], [9.771, 7.735, 3.436]], "La": [[9.828, 5.371, 8.086], [5.083, 7.317, 8.845], [2.242, 1.699, 3.801], [4.989, 10.792, 10.197], [8.233, 2.158, 10.88], [7.936, 10.173, 1.465], [3.901, 3.376, 9.845], [1.381, 5.462, 3.088], [5.328, 8.008, 3.596], [6.8, 4.634, 2.837], [9.235, 1.4, 6.09], [7.528, 6.031, 10.92], [4.282, 4.715, 5.924]], "N": [[7.922, 10.472, 6.383], [10.731, 3.878, 2.827], [4.327, 4.027, 1.695], [0.763, 1.032, 1.965], [8.545, 8.37, 11.128], [7.429, 5.623, 7.399], [3.534, 6.476, 7.357], [7.398, 0.365, 3.69], [0.353, 7.402, 4.075], [4.408, 1.058, 2.786], [10.679, 10.886, 6.882], [2.647, 7.018, 1.319], [5.278, 5.423, 10.307], [0.413, 10.517, 11.178], [10.224, 3.707, 5.989], [9.55, 7.842, 6.095], [0.524, 5.979, 6.96], [1.443, 8.78, 6.194]], "O": [[1.974, 10.852, 4.552], [8.289, 3.05, 4.036], [6.274, 8.082, 6.187], [7.741, 8.655, 3.739], [6.015, 5.847, 4.664], [1.734, 2.068, 10.542], [5.954, 6.562, 1.67], [6.564, 9.249, 8.891], [5.007, 1.758, 11.081], [10.49, 3.108, 0.149], [5.384, 0.453, 7.914], [6.772, 2.397, 1.762], [10.342, 1.42, 9.426], [5.238, 1.982, 5.396], [9.264, 1.322, 1.724], [5.653, 10.157, 1.148], [2.17, 4.005, 4.879], [4.094, 9.207, 7.335], [7.972, 3.946, 9.525], [7.515, 2.388, 7.276], [3.666, 9.391, 2.849], [7.704, 11.104, 10.53], [8.821, 5.845, 4.138], [0.334, 3.83, 8.651], [3.361, 7.524, 4.754], [1.227, 1.64, 6.06], [8.405, 4.557, 1.107], [9.962, 5.875, 10.54], [10.064, 6.767, 1.688], [0.686, 5.027, 0.904], [5.335, 3.435, 7.848], [2.69, 3.908, 7.613], [3.751, 8.692, 10.395], [1.609, 11.006, 8.548], [9.996, 9.651, 2.568], [9.517, 9.509, 8.744], [3.058, 10.949, 0.554], [2.525, 5.476, 10.22], [5.571, 10.352, 4.92], [0.62, 7.706, 10.858], [1.234, 9.383, 2.155]]}}, "run_times": ["melt and quench on the learned potential PET-MAD-S 1.6 (with VASP's single points, to correct its pressure), 6 runs (99 to 101 atoms): 7,555 to 8,384 s each on 4 vCPUs (AMD EPYC).", "r²SCAN+rVV10 relaxation in VASP, 6 runs (99 to 101 atoms): 664 to 12,706 s each on 16 vCPUs (AMD EPYC).", "r²SCAN response to a field in VASP, 4 runs (99 to 101 atoms): 1,410 to 3,470 s each on 16 vCPUs (AMD EPYC, Intel Xeon).", "r²SCAN+rVV10 force constants in VASP, 4 runs (99 to 101 atoms): 741 to 1,244 s each on 16 vCPUs (AMD EPYC, Intel Xeon).", "r²SCAN+rVV10 elastic constants in VASP, 6 runs (99 to 101 atoms): 1,172 to 1,891 s each on 16 vCPUs (AMD EPYC, Intel Xeon).", "HSE06 levels in VASP, 4 runs (99 to 101 atoms): 174 to 537 s each on 16 vCPUs (AMD EPYC, Intel Xeon).", "r²SCAN optical spectrum in VASP, 4 runs (99 to 101 atoms): 620 to 1,309 s each on 16 vCPUs (AMD EPYC, Intel Xeon)."]}